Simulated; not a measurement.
{"formula": "CsK3Au2H6", "space_group": "P-3m1", "property": "band gap", "method": {"name": "HSE06, without phonons or spin–orbit coupling, but for the values that name the coupling", "program": "dft", "known_error": "In our tests on 150 semiconductors to which it gave 1 to 4 eV, HSE06 missed the measured gap by 0.3 eV on average, and was up to about 1 eV too narrow in ionic ones."}, "notes": ["The change that spin–orbit coupling makes to the gap is from HSE06 made self-consistent with it."], "values": {"band_gap_eV": 2.27, "gap_type": "direct", "valence_top_at": "Γ", "conduction_bottom_at": "Γ", "least_direct_gap_eV": 2.27, "band_gap_with_spin_orbit_eV": 2.27, "least_direct_gap_with_spin_orbit_eV": 2.27}, "structure": {"cell": {"a": 6.209, "c": 8.476}, "sites": [["Cs", "1a", 0, 0, 0], ["K", "1b", 0, 0, 0.5], ["K", "2d", "1/3", "2/3", 0.327], ["Au", "2d", "1/3", "2/3", 0.7147], ["H", "6i", 0.1747, 0.8253, 0.7153]], "relaxed_in": "r²SCAN", "starting_structure": "a calculated one from the Alexandria database"}, "ground_state": {"method": "r²SCAN", "program": "dft", "energy_above_hull_meV_per_atom": 60, "band_gap_eV": 1.67, "band_gap_with_spin_orbit_eV": 1.65, "magnetic_order": "none"}, "run_times": {"this_property": ["HSE06 single point with band energies (12 atoms, 36 k-points, bands at 3 k-points): 15 s on 16 vCPUs (Intel Xeon).", "HSE06 single point (12 atoms, 18 k-points): 3 s on 16 vCPUs (AMD EPYC).", "HSE06+SOC single point (12 atoms, 18 k-points): 25 s on 16 vCPUs (Intel Xeon).", "Together these used 11 vCPU-minutes."]}}